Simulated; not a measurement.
{"formula": "Al2Mo3O12", "space_group": "Pbcn", "property": "surface energy and band edges", "of": {"face": "(0 1 0)", "termination": "4 O, with Mo at 1.04 Å and 2 Mo at 1.74 Å beneath it as cut"}, "method": {"name": "r²SCAN on a slab, with HSE06 for the band edges that are marked so", "program": "dft", "known_error": "In our tests on ten faces, ionisation energies were on average 0.4 eV off in HSE06 and 0.8 in r²SCAN, and up to 1.1 and 1.7 too low (MgO), and seven faces' affinities 0.3 and 0.4 eV off on average, and up to 0.9 and 1.2; the surface energy is untested."}, "notes": ["The band edges are the crystal's own, and leave out the face's states in the gap.", "The cut isn't flat, but goes round some atoms.", "The cut breaks 7.0 Al–O (1.88 to 1.90 Å) bonds per nm², for the two new faces together.", "The slab is bare and stoichiometric. A learned potential (PET-OMat) chose its cut and starting positions, from which r²SCAN relaxed it, with its middle held. A reconstruction may have been missed.", "The remaining notes are on the crystal's structure and ground state.", "In a wide-gap oxide of Ti, V, Nb, Ta, Mo or W, the gap in r²SCAN is typically 0 to 15% below the measured edge of absorption, by our tests."], "structure": {"cell": {"a": 12.541, "b": 9.048, "c": 9.13}, "sites": [["Al", "8d", 0.1195, 0.2502, 0.0356], ["Mo", "4c", 0, 0.5242, 0.25], ["Mo", "8d", 0.1452, 0.1019, 0.3799], ["O", "8d", 0.0208, 0.1796, 0.4239], ["O", "8d", 0.0628, 0.3652, 0.8825], ["O", "8d", 0.0965, 0.4102, 0.1667], ["O", "8d", 0.1401, 0.0906, 0.9069], ["O", "8d", 0.1722, 0.1365, 0.1935], ["O", "8d", 0.2439, 0.1802, 0.4929]], "relaxed_in": "r²SCAN", "starting_structure": "a calculated one from the Materials Project", "slab": {"atoms": 204, "thickness_A": 27.1, "surface_cell": {"a": 9.13, "b": 12.54, "gamma": 90.0}}}, "values": {"surface_energy_J_per_m2": 0.63, "ionisation_energy_eV": 10.25, "electron_affinity_eV": 6.03, "ionisation_energy_hse06_eV": 11.07, "electron_affinity_hse06_eV": 5.78, "gap_at_face_eV": 2.05, "filled_surface_states_above_valence_top_eV": 2.17, "tensile_surface_stress_averaged_over_directions_N_per_m": 0.4, "outer_atoms_move_out_from_slab_middle_A": {"O": {"least": -0.07, "greatest": 0.12}}}, "ground_state": {"method": "r²SCAN", "program": "dft", "energy_above_hull_meV_per_atom": 0, "magnetic_order": "none"}, "run_times": {"this_property": ["The learned potential PET-OMat, first guess at the structure, which DFT may not use (68 atoms): 12 s on 4 vCPUs (AMD EPYC).", "The learned potential PET-OMat, screening and relaxations of candidate slabs, 6 runs: from 10 s (at most 128 atoms) to 23 min (at most 200 atoms, 8 faces) on 16 vCPUs (AMD EPYC), summing to 40 min.", "r²SCAN relaxation in a fixed cell, 6 runs (4 k-points, cell with vacuum): from 35 s (68 atoms, 7 steps) to 5.8 min (204 atoms, 10 steps) on 16 vCPUs (AMD EPYC), summing to 15 min.", "r²SCAN single point, 11 runs: from 13 s (68 atoms, 18 k-points) to 2.3 min (204 atoms, 6 k-points, cell with vacuum) on 16 vCPUs (AMD EPYC), summing to 10 min.", "r²SCAN single point with band energies, 4 runs: from 12 s (68 atoms, 8 k-points, bands at 1 k-point) to 7.5 min (204 atoms, 6 k-points, bands at 14 k-points, cell with vacuum) on 16 vCPUs, summing to 14 min.", "HSE06 single point with band energies (68 atoms, 4 k-points, bands at 2 k-points): 36 s on 32 vCPUs (AMD EPYC).", "HSE06 single point (68 atoms, 4 k-points, cell with vacuum): 34 min on 16 vCPUs (AMD EPYC).", "HSE06 single point (136 atoms, 2 k-points, cell with vacuum): 75 min on 32 vCPUs (Intel Xeon).", "Together these used 70 vCPU-hours.", "These runs were for 3 cuts of its faces together."]}}